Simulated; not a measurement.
{"series": "Core levels after adsorption of Hf(NMe2)4 on monoclinic HfO₂(001)", "what_changes": "how the surface is ended", "about": "These values are gathered from the members' own records, and the series may have further members that aren't given here. A pair of members is compared in the methods that have both. The methods disagree on it if two put it in opposite orders, each by more than any stated margin, and it's otherwise too close to tell if one is within that margin. Signs are counted likewise. A percentage is null where the mean size is within the margin. Agreement between methods doesn't show that they're right.", "quantities": [{"quantity": "Hf 4f7/2 binding energy from the clean face's vacuum level, in eV", "methods_and_checks": ["Plane-wave PAW DFT in VASP 6.6.1, as the difference of total energies with and without a core hole, corrected on a surface for the hole's periodic images. Each functional takes the same structure, which r²SCAN+rVV10 in our DFT code relaxed, mostly from a learned potential's proposal. Each element's binding energies are tied to one measured line, so the functionals' agreement on their size shows little, and it's their changes between members that test them. The runs have a frozen core, and on our test molecules r²SCAN's 2p shifts of Al, Si, P and S were on average 6 to 7% larger than all-electron PySCF's, by up to 0.6 eV, and some metals' were off by as large a share or more. A small shift whose initial- and final-state parts nearly cancel can be off by a larger one. A member with unlike atoms of an element gives the sort that its note names. Unless the quantity names an element, that atom can be of another element from one member to the next, as the one that binds comes first. Outside metals each face has its own zero, its vacuum level, so a change of binding energy between faces includes that of their potentials, and spectra wouldn't show it as it stands. Members can differ in their site and coverage, and their own records have the known errors."], "members": [{"member": "bare monoclinic HfO₂(001)", "note": "4f7/2 of Hf in Hf(NMe2)4, bonded to 4 N, and to 2 O of the surface; its own record has a doubt; its sort is unchecked against measurements", "r²SCAN": 21.05, "HSE06": 21.02, "PBEsol": 20.76}, {"member": "fluorinated monoclinic HfO₂(001), with 7.6 bridging F per nm²", "note": "4f7/2 of Hf in Hf(NMe2)4, bonded to 4 N, and to O and F of the surface; its sort is unchecked against measurements", "r²SCAN": 21.58, "HSE06": 21.61, "PBEsol": 21.25}, {"member": "aminated monoclinic HfO₂(001), with 3.8 bridging NH₂ and 3.8 bridging OH per nm²", "note": "4f7/2 of Hf in Hf(NMe2)4, bonded to 4 N, and to O and N of the surface; its sort is unchecked against measurements", "r²SCAN": 19.9, "HSE06": 19.9, "PBEsol": 19.57}, {"member": "hydroxylated monoclinic HfO₂(001), with 7.6 bridging OH per nm²", "note": "4f7/2 of Hf in Hf(NMe2)4, bonded to 4 N, and to 2 O of the surface; its sort is unchecked against measurements", "r²SCAN": 20.84, "HSE06": 20.85, "PBEsol": 20.5}], "agreement": {"margin": 0.1, "all methods": {"on_each_member's_sign": {"agree": 4, "disagree": 0}, "on_each_pair's_order": {"agree": 6, "disagree": 0}}, "HSE06 against r²SCAN": {"on_each_member's_sign": {"agree": 4, "disagree": 0}, "on_each_pair's_order": {"agree": 6, "disagree": 0}, "mean_difference": 0.0025, "mean_absolute_difference_as_percent_of_the_mean_size": 0.1, "mean_absolute_difference_in_changes_between_members_as_percent_of_their_mean_size": 3.6}, "PBEsol against r²SCAN": {"on_each_member's_sign": {"agree": 4, "disagree": 0}, "on_each_pair's_order": {"agree": 6, "disagree": 0}, "mean_difference": -0.322, "mean_absolute_difference_as_percent_of_the_mean_size": 1.5, "mean_absolute_difference_in_changes_between_members_as_percent_of_their_mean_size": 2.9}}}, {"quantity": "shift from free Hf(NMe2)4's Hf bonded to 4 N, in eV", "methods_and_checks": ["Plane-wave PAW DFT in VASP 6.6.1, as the difference of total energies with and without a core hole, corrected on a surface for the hole's periodic images. Each functional takes the same structure, which r²SCAN+rVV10 in our DFT code relaxed, mostly from a learned potential's proposal. Each element's binding energies are tied to one measured line, so the functionals' agreement on their size shows little, and it's their changes between members that test them. The runs have a frozen core, and on our test molecules r²SCAN's 2p shifts of Al, Si, P and S were on average 6 to 7% larger than all-electron PySCF's, by up to 0.6 eV, and some metals' were off by as large a share or more. A small shift whose initial- and final-state parts nearly cancel can be off by a larger one. A member with unlike atoms of an element gives the sort that its note names. Unless the quantity names an element, that atom can be of another element from one member to the next, as the one that binds comes first. Outside metals each face has its own zero, its vacuum level, so a change of binding energy between faces includes that of their potentials, and spectra wouldn't show it as it stands. Members can differ in their site and coverage, and their own records have the known errors."], "members": [{"member": "bare monoclinic HfO₂(001)", "note": "4f7/2 of Hf in Hf(NMe2)4, bonded to 4 N, and to 2 O of the surface; counted from free Hf(NMe2)4's Hf bonded to 4 N; its own record has a doubt; its sort is unchecked against measurements", "r²SCAN": 0.85, "HSE06": 0.83, "PBEsol": 0.84}, {"member": "fluorinated monoclinic HfO₂(001), with 7.6 bridging F per nm²", "note": "4f7/2 of Hf in Hf(NMe2)4, bonded to 4 N, and to O and F of the surface; counted from free Hf(NMe2)4's Hf bonded to 4 N; its sort is unchecked against measurements", "r²SCAN": 1.39, "HSE06": 1.42, "PBEsol": 1.33}, {"member": "aminated monoclinic HfO₂(001), with 3.8 bridging NH₂ and 3.8 bridging OH per nm²", "note": "4f7/2 of Hf in Hf(NMe2)4, bonded to 4 N, and to O and N of the surface; counted from free Hf(NMe2)4's Hf bonded to 4 N; its sort is unchecked against measurements", "r²SCAN": -0.29, "HSE06": -0.28, "PBEsol": -0.35}, {"member": "hydroxylated monoclinic HfO₂(001), with 7.6 bridging OH per nm²", "note": "4f7/2 of Hf in Hf(NMe2)4, bonded to 4 N, and to 2 O of the surface; counted from free Hf(NMe2)4's Hf bonded to 4 N; its sort is unchecked against measurements", "r²SCAN": 0.64, "HSE06": 0.66, "PBEsol": 0.58}], "agreement": {"margin": 0.1, "all methods": {"on_each_member's_sign": {"agree": 4, "disagree": 0}, "on_each_pair's_order": {"agree": 6, "disagree": 0}}, "HSE06 against r²SCAN": {"on_each_member's_sign": {"agree": 4, "disagree": 0}, "on_each_pair's_order": {"agree": 6, "disagree": 0}, "mean_difference": 0.01, "mean_absolute_difference_as_percent_of_the_mean_size": 2.5, "mean_absolute_difference_in_changes_between_members_as_percent_of_their_mean_size": 3.0}, "PBEsol against r²SCAN": {"on_each_member's_sign": {"agree": 4, "disagree": 0}, "on_each_pair's_order": {"agree": 6, "disagree": 0}, "mean_difference": -0.0475, "mean_absolute_difference_as_percent_of_the_mean_size": 6.0, "mean_absolute_difference_in_changes_between_members_as_percent_of_their_mean_size": 2.9}}}, {"quantity": "N 1s binding energy from the clean face's vacuum level, in eV", "methods_and_checks": ["Plane-wave PAW DFT in VASP 6.6.1, as the difference of total energies with and without a core hole, corrected on a surface for the hole's periodic images. Each functional takes the same structure, which r²SCAN+rVV10 in our DFT code relaxed, mostly from a learned potential's proposal. Each element's binding energies are tied to one measured line, so the functionals' agreement on their size shows little, and it's their changes between members that test them. The runs have a frozen core, and on our test molecules r²SCAN's 2p shifts of Al, Si, P and S were on average 6 to 7% larger than all-electron PySCF's, by up to 0.6 eV, and some metals' were off by as large a share or more. A small shift whose initial- and final-state parts nearly cancel can be off by a larger one. A member with unlike atoms of an element gives the sort that its note names. Unless the quantity names an element, that atom can be of another element from one member to the next, as the one that binds comes first. Outside metals each face has its own zero, its vacuum level, so a change of binding energy between faces includes that of their potentials, and spectra wouldn't show it as it stands. Members can differ in their site and coverage, and their own records have the known errors."], "members": [{"member": "bare monoclinic HfO₂(001)", "note": "1s of N in Hf(NMe2)4, bonded to 2 C and Hf, and to Hf of the surface; its own record has a doubt; its sort is unchecked against measurements", "r²SCAN": 403.18, "HSE06": 403.24, "PBEsol": 403.38}, {"member": "fluorinated monoclinic HfO₂(001), with 7.6 bridging F per nm²", "note": "1s of N in Hf(NMe2)4, bonded to 2 C and Hf, and to Hf of the surface; its sort is unchecked against measurements", "r²SCAN": 403.56, "HSE06": 403.71, "PBEsol": 403.71}, {"member": "aminated monoclinic HfO₂(001), with 3.8 bridging NH₂ and 3.8 bridging OH per nm²", "note": "1s of N in Hf(NMe2)4, bonded to 2 C and Hf, and to Hf of the surface; its sort is unchecked against measurements", "r²SCAN": 401.82, "HSE06": 401.9, "PBEsol": 401.97}, {"member": "hydroxylated monoclinic HfO₂(001), with 7.6 bridging OH per nm²", "note": "1s of N in Hf(NMe2)4, bonded to 2 C and Hf, and to Hf of the surface; its sort is unchecked against measurements", "r²SCAN": 402.65, "HSE06": 402.73, "PBEsol": 402.8}], "agreement": {"margin": 0.1, "all methods": {"on_each_member's_sign": {"agree": 4, "disagree": 0}, "on_each_pair's_order": {"agree": 6, "disagree": 0}}, "HSE06 against r²SCAN": {"on_each_member's_sign": {"agree": 4, "disagree": 0}, "on_each_pair's_order": {"agree": 6, "disagree": 0}, "mean_difference": 0.0925, "mean_absolute_difference_as_percent_of_the_mean_size": 0.0, "mean_absolute_difference_in_changes_between_members_as_percent_of_their_mean_size": 4.7}, "PBEsol against r²SCAN": {"on_each_member's_sign": {"agree": 4, "disagree": 0}, "on_each_pair's_order": {"agree": 6, "disagree": 0}, "mean_difference": 0.163, "mean_absolute_difference_as_percent_of_the_mean_size": 0.0, "mean_absolute_difference_in_changes_between_members_as_percent_of_their_mean_size": 2.6}}}, {"quantity": "shift from free Hf(NMe2)4's N bonded to 2 C and Hf, in eV", "methods_and_checks": ["Plane-wave PAW DFT in VASP 6.6.1, as the difference of total energies with and without a core hole, corrected on a surface for the hole's periodic images. Each functional takes the same structure, which r²SCAN+rVV10 in our DFT code relaxed, mostly from a learned potential's proposal. Each element's binding energies are tied to one measured line, so the functionals' agreement on their size shows little, and it's their changes between members that test them. The runs have a frozen core, and on our test molecules r²SCAN's 2p shifts of Al, Si, P and S were on average 6 to 7% larger than all-electron PySCF's, by up to 0.6 eV, and some metals' were off by as large a share or more. A small shift whose initial- and final-state parts nearly cancel can be off by a larger one. A member with unlike atoms of an element gives the sort that its note names. Unless the quantity names an element, that atom can be of another element from one member to the next, as the one that binds comes first. Outside metals each face has its own zero, its vacuum level, so a change of binding energy between faces includes that of their potentials, and spectra wouldn't show it as it stands. Members can differ in their site and coverage, and their own records have the known errors."], "members": [{"member": "bare monoclinic HfO₂(001)", "note": "1s of N in Hf(NMe2)4, bonded to 2 C and Hf, and to Hf of the surface; counted from free Hf(NMe2)4's N bonded to 2 C and Hf; its own record has a doubt; its sort is unchecked against measurements", "r²SCAN": 0.22, "HSE06": 0.24, "PBEsol": 0.25}, {"member": "fluorinated monoclinic HfO₂(001), with 7.6 bridging F per nm²", "note": "1s of N in Hf(NMe2)4, bonded to 2 C and Hf, and to Hf of the surface; counted from free Hf(NMe2)4's N bonded to 2 C and Hf; its sort is unchecked against measurements", "r²SCAN": 0.61, "HSE06": 0.71, "PBEsol": 0.58}, {"member": "aminated monoclinic HfO₂(001), with 3.8 bridging NH₂ and 3.8 bridging OH per nm²", "note": "1s of N in Hf(NMe2)4, bonded to 2 C and Hf, and to Hf of the surface; counted from free Hf(NMe2)4's N bonded to 2 C and Hf; its sort is unchecked against measurements", "r²SCAN": -1.14, "HSE06": -1.11, "PBEsol": -1.16}, {"member": "hydroxylated monoclinic HfO₂(001), with 7.6 bridging OH per nm²", "note": "1s of N in Hf(NMe2)4, bonded to 2 C and Hf, and to Hf of the surface; counted from free Hf(NMe2)4's N bonded to 2 C and Hf; its sort is unchecked against measurements", "r²SCAN": -0.31, "HSE06": -0.27, "PBEsol": -0.33}], "agreement": {"margin": 0.1, "all methods": {"on_each_member's_sign": {"agree": 4, "disagree": 0}, "on_each_pair's_order": {"agree": 6, "disagree": 0}}, "HSE06 against r²SCAN": {"on_each_member's_sign": {"agree": 4, "disagree": 0}, "on_each_pair's_order": {"agree": 6, "disagree": 0}, "mean_difference": 0.0475, "mean_absolute_difference_as_percent_of_the_mean_size": 8.3, "mean_absolute_difference_in_changes_between_members_as_percent_of_their_mean_size": 4.3}, "PBEsol against r²SCAN": {"on_each_member's_sign": {"agree": 4, "disagree": 0}, "on_each_pair's_order": {"agree": 6, "disagree": 0}, "mean_difference": -0.01, "mean_absolute_difference_as_percent_of_the_mean_size": 4.4, "mean_absolute_difference_in_changes_between_members_as_percent_of_their_mean_size": 3.1}}}, {"quantity": "C 1s binding energy from the clean face's vacuum level, in eV", "methods_and_checks": ["Plane-wave PAW DFT in VASP 6.6.1, as the difference of total energies with and without a core hole, corrected on a surface for the hole's periodic images. Each functional takes the same structure, which r²SCAN+rVV10 in our DFT code relaxed, mostly from a learned potential's proposal. Each element's binding energies are tied to one measured line, so the functionals' agreement on their size shows little, and it's their changes between members that test them. The runs have a frozen core, and on our test molecules r²SCAN's 2p shifts of Al, Si, P and S were on average 6 to 7% larger than all-electron PySCF's, by up to 0.6 eV, and some metals' were off by as large a share or more. A small shift whose initial- and final-state parts nearly cancel can be off by a larger one. A member with unlike atoms of an element gives the sort that its note names. Unless the quantity names an element, that atom can be of another element from one member to the next, as the one that binds comes first. Outside metals each face has its own zero, its vacuum level, so a change of binding energy between faces includes that of their potentials, and spectra wouldn't show it as it stands. Members can differ in their site and coverage, and their own records have the known errors."], "members": [{"member": "bare monoclinic HfO₂(001)", "note": "1s of C in Hf(NMe2)4, bonded to 3 H and N; its own record has a doubt; its sort is unchecked against measurements", "r²SCAN": 290.38, "HSE06": 290.39, "PBEsol": 290.37}, {"member": "fluorinated monoclinic HfO₂(001), with 7.6 bridging F per nm²", "note": "1s of C in Hf(NMe2)4, bonded to 3 H and N; its sort is unchecked against measurements", "r²SCAN": 290.8, "HSE06": 290.86, "PBEsol": 290.74}, {"member": "aminated monoclinic HfO₂(001), with 3.8 bridging NH₂ and 3.8 bridging OH per nm²", "note": "1s of C in Hf(NMe2)4, bonded to 3 H and N; its sort is unchecked against measurements", "r²SCAN": 289.46, "HSE06": 289.48, "PBEsol": 289.42}, {"member": "hydroxylated monoclinic HfO₂(001), with 7.6 bridging OH per nm²", "note": "1s of C in Hf(NMe2)4, bonded to 3 H and N; its sort is unchecked against measurements", "r²SCAN": 290.36, "HSE06": 290.41, "PBEsol": 290.33}], "agreement": {"margin": 0.1, "all methods": {"on_each_member's_sign": {"agree": 4, "disagree": 0}, "on_each_pair's_order": {"agree": 5, "disagree": 0, "too_close_to_tell": 1}}, "HSE06 against r²SCAN": {"on_each_member's_sign": {"agree": 4, "disagree": 0}, "on_each_pair's_order": {"agree": 5, "disagree": 0, "too_close_to_tell": 1}, "mean_difference": 0.035, "mean_absolute_difference_as_percent_of_the_mean_size": 0.0, "mean_absolute_difference_in_changes_between_members_as_percent_of_their_mean_size": 4.5}, "PBEsol against r²SCAN": {"on_each_member's_sign": {"agree": 4, "disagree": 0}, "on_each_pair's_order": {"agree": 5, "disagree": 0, "too_close_to_tell": 1}, "mean_difference": -0.035, "mean_absolute_difference_as_percent_of_the_mean_size": 0.0, "mean_absolute_difference_in_changes_between_members_as_percent_of_their_mean_size": 4.0}}}, {"quantity": "shift from free Hf(NMe2)4's C bonded to 3 H and N, in eV", "methods_and_checks": ["Plane-wave PAW DFT in VASP 6.6.1, as the difference of total energies with and without a core hole, corrected on a surface for the hole's periodic images. Each functional takes the same structure, which r²SCAN+rVV10 in our DFT code relaxed, mostly from a learned potential's proposal. Each element's binding energies are tied to one measured line, so the functionals' agreement on their size shows little, and it's their changes between members that test them. The runs have a frozen core, and on our test molecules r²SCAN's 2p shifts of Al, Si, P and S were on average 6 to 7% larger than all-electron PySCF's, by up to 0.6 eV, and some metals' were off by as large a share or more. A small shift whose initial- and final-state parts nearly cancel can be off by a larger one. A member with unlike atoms of an element gives the sort that its note names. Unless the quantity names an element, that atom can be of another element from one member to the next, as the one that binds comes first. Outside metals each face has its own zero, its vacuum level, so a change of binding energy between faces includes that of their potentials, and spectra wouldn't show it as it stands. Members can differ in their site and coverage, and their own records have the known errors."], "members": [{"member": "bare monoclinic HfO₂(001)", "note": "1s of C in Hf(NMe2)4, bonded to 3 H and N; counted from free Hf(NMe2)4's C bonded to 3 H and N (the mean of 8 such atoms, at 290.92 eV in r²SCAN, which lie from 290.85 to 290.98); its own record has a doubt; its sort is unchecked against measurements", "r²SCAN": -0.53, "HSE06": -0.55, "PBEsol": -0.52}, {"member": "fluorinated monoclinic HfO₂(001), with 7.6 bridging F per nm²", "note": "1s of C in Hf(NMe2)4, bonded to 3 H and N; counted from free Hf(NMe2)4's C bonded to 3 H and N (the mean of 8 such atoms, at 290.92 eV in r²SCAN, which lie from 290.85 to 290.98); its sort is unchecked against measurements", "r²SCAN": -0.12, "HSE06": -0.08, "PBEsol": -0.15}, {"member": "aminated monoclinic HfO₂(001), with 3.8 bridging NH₂ and 3.8 bridging OH per nm²", "note": "1s of C in Hf(NMe2)4, bonded to 3 H and N; counted from free Hf(NMe2)4's C bonded to 3 H and N (the mean of 8 such atoms, at 290.92 eV in r²SCAN, which lie from 290.85 to 290.98); its sort is unchecked against measurements", "r²SCAN": -1.45, "HSE06": -1.46, "PBEsol": -1.47}, {"member": "hydroxylated monoclinic HfO₂(001), with 7.6 bridging OH per nm²", "note": "1s of C in Hf(NMe2)4, bonded to 3 H and N; counted from free Hf(NMe2)4's C bonded to 3 H and N (the mean of 8 such atoms, at 290.92 eV in r²SCAN, which lie from 290.85 to 290.98); its sort is unchecked against measurements", "r²SCAN": -0.55, "HSE06": -0.53, "PBEsol": -0.56}], "agreement": {"margin": 0.1, "all methods": {"on_each_member's_sign": {"agree": 3, "disagree": 0, "too_close_to_tell": 1}, "on_each_pair's_order": {"agree": 5, "disagree": 0, "too_close_to_tell": 1}}, "HSE06 against r²SCAN": {"on_each_member's_sign": {"agree": 3, "disagree": 0, "too_close_to_tell": 1}, "on_each_pair's_order": {"agree": 5, "disagree": 0, "too_close_to_tell": 1}, "mean_difference": 0.0075, "mean_absolute_difference_as_percent_of_the_mean_size": 3.4, "mean_absolute_difference_in_changes_between_members_as_percent_of_their_mean_size": 5.2}, "PBEsol against r²SCAN": {"on_each_member's_sign": {"agree": 4, "disagree": 0}, "on_each_pair's_order": {"agree": 5, "disagree": 0, "too_close_to_tell": 1}, "mean_difference": -0.0125, "mean_absolute_difference_as_percent_of_the_mean_size": 2.6, "mean_absolute_difference_in_changes_between_members_as_percent_of_their_mean_size": 3.2}}}, {"quantity": "shift from the substrate's own line, of a surface atom that the species has changed, in eV", "methods_and_checks": ["Plane-wave PAW DFT in VASP 6.6.1, as the difference of total energies with and without a core hole, corrected on a surface for the hole's periodic images. Each functional takes the same structure, which r²SCAN+rVV10 in our DFT code relaxed, mostly from a learned potential's proposal. Each element's binding energies are tied to one measured line, so the functionals' agreement on their size shows little, and it's their changes between members that test them. The runs have a frozen core, and on our test molecules r²SCAN's 2p shifts of Al, Si, P and S were on average 6 to 7% larger than all-electron PySCF's, by up to 0.6 eV, and some metals' were off by as large a share or more. A small shift whose initial- and final-state parts nearly cancel can be off by a larger one. A member with unlike atoms of an element gives the sort that its note names. Unless the quantity names an element, that atom can be of another element from one member to the next, as the one that binds comes first. Outside metals each face has its own zero, its vacuum level, so a change of binding energy between faces includes that of their potentials, and spectra wouldn't show it as it stands. Members can differ in their site and coverage, and their own records have the known errors."], "members": [{"member": "bare monoclinic HfO₂(001)", "note": "4f7/2 of surface Hf bonded to 5 O, and to N of the species; its own record has a doubt; its sort is unchecked against measurements", "r²SCAN": -0.35, "HSE06": -0.35, "PBEsol": -0.3}, {"member": "fluorinated monoclinic HfO₂(001), with 7.6 bridging F per nm²", "note": "4f7/2 of surface Hf bonded to 4 O and 2 F, and to N of the species; its sort is unchecked against measurements", "HSE06": -0.06, "PBEsol": -0.07}, {"member": "aminated monoclinic HfO₂(001), with 3.8 bridging NH₂ and 3.8 bridging OH per nm²", "note": "4f7/2 of surface Hf bonded to 5 O and N, and to N of the species; its own record has a doubt; its sort is unchecked against measurements. Its energy was slow to settle, probably as electrons drifted into a level that the hole pulls down, so every functional's value may include some or all of that transfer.", "HSE06": -0.03, "PBEsol": -0.11}, {"member": "hydroxylated monoclinic HfO₂(001), with 7.6 bridging OH per nm²", "note": "4f7/2 of surface Hf bonded to 6 O, and to N of the species; its sort is unchecked against measurements", "r²SCAN": -0.16, "HSE06": -0.13, "PBEsol": -0.15}]}]}